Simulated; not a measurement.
{"formula": "Ca2Pt3Sn5", "space_group": "Pnma", "property": "Mössbauer parameters", "of": {"nucleus": "119Sn"}, "method": {"name": "r²SCAN", "program": "dft", "known_error": "In our tests its isomer shifts missed 27 measured ones by 0.12 mm/s on average, and its splittings were typically a quarter off, and too large for tin(II)."}, "notes": ["The parameters are for atoms at rest. Velocities are for the γ ray of 23.87 keV. The splitting has the sign of eQVzz, for the excited level's tabulated quadrupole moment Q of −132 mb (Stone, IAEA, INDC(NDS)-0833, 2021). A site's number counts its element's sites in the structure's order.", "The isomer shift is against CaSnO₃ or SnO₂, from the density at the nucleus by a straight line that is fitted to the measured shifts of 27 sites. How well it ranks similar crystals hasn't been tested.", "Spin–orbit coupling is left out, which can move the gradients at and beside Pt and Sn. In our tests it moved some heavy elements' by next to nothing, and Bi's in Bi₂Se₃ by over half.", "Where the asymmetry is near 1, the signs and Vzz's axis say little."], "structure": {"cell": {"a": 7.417, "b": 4.47, "c": 26.569}, "sites": [["Ca", "4c", 0.2158, 0.25, 0.2266], ["Ca", "4c", 0.2481, 0.25, 0.9228], ["Pt", "4c", 0.2445, 0.25, 0.528], ["Pt", "4c", 0.4609, 0.25, 0.3574], ["Pt", "4c", 0.499, 0.25, 0.8003], ["Sn", "4c", 0.0393, 0.25, 0.0434], ["Sn", "4c", 0.0943, 0.25, 0.347], ["Sn", "4c", 0.1212, 0.25, 0.7977], ["Sn", "4c", 0.2899, 0.25, 0.6316], ["Sn", "4c", 0.4643, 0.25, 0.0431]], "relaxed_in": "r²SCAN", "starting_structure": "a calculated one from the Materials Project"}, "values": {"sites": {"Sn1": {"isomer_shift_mm_per_s": 1.96, "quadrupole_splitting_mm_per_s": -0.81, "Vzz_1e21_V_per_m2": 8.9, "asymmetry": 0.78, "Vzz_axis": "towards a neighbouring Pt"}, "Sn2": {"isomer_shift_mm_per_s": 1.92, "quadrupole_splitting_mm_per_s": -1.43, "Vzz_1e21_V_per_m2": 17.1, "asymmetry": 0.25, "Vzz_axis": "at 84° to its shortest bond (to Pt)"}, "Sn3": {"isomer_shift_mm_per_s": 1.76, "quadrupole_splitting_mm_per_s": -0.32, "Vzz_1e21_V_per_m2": 3.87, "asymmetry": 0.19, "Vzz_axis": "towards a neighbouring Pt"}, "Sn4": {"isomer_shift_mm_per_s": 2.06, "quadrupole_splitting_mm_per_s": 0.7, "Vzz_1e21_V_per_m2": -7.53, "asymmetry": 0.9, "Vzz_axis": "at 24° to its shortest bond (to Pt)"}, "Sn5": {"isomer_shift_mm_per_s": 2.03, "quadrupole_splitting_mm_per_s": -0.73, "Vzz_1e21_V_per_m2": 8.62, "asymmetry": 0.4, "Vzz_axis": "at 89° to its shortest bond (to Pt)"}}, "mean_isomer_shift_mm_per_s": 1.95}, "ground_state": {"method": "r²SCAN", "program": "dft", "energy_above_hull_meV_per_atom": 0, "magnetic_order": "none"}, "notes_on_the_results": {"notes": ["At Sn3, a coarser mesh of k-points changes the quadrupole splitting by 0.02 mm/s.", "By Löwdin's projections, Sn1's valence shell holds 1.45 s and 2.71 p electrons, of which the p orbital along the axis of Vzz holds 0.83 electrons, and the two across it 0.94 each on average; Sn2's valence shell holds 1.45 s and 2.78 p electrons, of which the p orbital along the axis of Vzz holds 0.79 electrons, and the two across it 1.00 each on average; Sn5's valence shell holds 1.46 s and 2.70 p electrons, of which the p orbital along the axis of Vzz holds 0.82 electrons, and the two across it 0.94 each on average. These counts move charge from anions to cations, so they compare only between sites with like neighbours, and to about 0.03 electron. In our tests such counts followed large changes of a gradient, but not always those of about 10%. In a few test crystals an s electron was worth about +3.6 mm/s of shift, and a p electron −0.4."]}, "run_times": {"this_property": ["r²SCAN single point with electric field gradients, 2 runs (40 atoms): 42 s (60 k-points) and 68 s (120 k-points) on 16 vCPUs (AMD EPYC).", "r²SCAN single point (40 atoms, 96 k-points): 2.2 min on 16 vCPUs (AMD EPYC).", "Together these used 65 vCPU-minutes."]}}